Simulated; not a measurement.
{"step": "CH3C(O)2CHC(CH)O* → CH3C(O)2CHC(C)O* + H*", "face": "Rh(100)", "about": "Part of a network of reactions for the thermal atomic layer deposition of Rh on itself. The slab was cut from the crystal at rev-vdW-DF2's lattice (a = 3.811 Å), and is 7.6 Å thick, with its lowest 60% of atoms held. In rev-vdW-DF2 its surface energy is 14% above that of the lowest face that was tried, (111). In rev-vdW-DF2's tests of this slab with Cl, CO and an adatom, a finer k-mesh than the energies' moved an energy of adsorption by up to 0.01 eV (0.6%), a wider cell (where the site was the same) by 0.007 eV (0.4%), and more held layers by 0.02 eV (1.1%), where the percentages are of those energies' mean size.", "method": "Plane-wave PAW DFT in our DFT code. rev-vdW-DF2 made the structures and vibrations, from starts that learned potentials proposed, and r²SCAN+rVV10, optB88-vdW and RPBE are single points on those structures. optB88-vdW is close kin to rev-vdW-DF2, so their agreement shows little, and RPBE has no dispersion, so it binds large fragments too weakly. A star marks what is adsorbed. Each fragment is alone in its cell on a clean face, where a film that grows is crowded and rough. Energies are electronic, with no zero-point energy unless they say so. The slab is Rh80, with its lowest 48 atoms held, in a cell of 1.16 nm² by 25 Å, with a dipole correction. Its k-mesh is 2×2 shifted for structures and 3×3 for energies, which are extrapolated from a Gaussian smearing of 0.2 eV. Each energy had a search for lower electronic states. rev-vdW-DF2's also tested for a magnet, and the other methods have spin only where it found one. Wavenumbers are with the slab held still, so by the reduced mass the stretch of a bond to one of its atoms is too low, by up to about half where that atom is much the lighter. Reactants and products are each at their lowest found, and apart, from runs that aren't among those timed here. Atoms count as bonded within 1.22 times the sum of their covalent radii plus 0.1 Å, and hollows of different stacking aren't told apart.", "search": "The learned potential PET-MAD began 18 scans and 40 guesses with the bonds half made, and refined the lowest, which it also tried at 24 other places. Another learned potential climbed from 32 copies of the lowest tops. DFT tried 4 of the lowest paths, and a lower one may exist. Moves between sites and conformers are taken to be faster than the step. One calculator jumped between all these structures, which is the likely cause of any warning on its trajectory's energy.", "known_errors": ["Against 15 barriers of small molecules on Ru, Rh, Ir and NiAl, derived from measurements (three are those of functionals that match molecular beams, one of them RPBE), the mean absolute error was 0.41 eV (46% of the mean size) in rev-vdW-DF2, 0.50 (55%) in r²SCAN+rVV10, 0.35 (39%) in optB88-vdW and 0.16 (18%) in RPBE. On average rev-vdW-DF2 put the 7 from the gas 0.56 eV (77%) too low, the 5 splittings on the surface 0.29 eV (31%) too low and the 3 recombinations 0.28 eV (22%) too high. In rev-vdW-DF2, 29 differences between them of over 0.2 eV (0.87 on average) were 58% off, and 86% had the right sign. So rev-vdW-DF2 missed our pass mark (0.2 eV and 25%, with differences under 50% off and 85% right in sign). RPBE met it. Trends between faces are barely tested. No measured case had a halogen, a precursor or a large ligand, or was on Mo or a silicide.", "A random 162 steps were searched again on PET-MAD alone, about three times as hard and from another seed. In rev-vdW-DF2 its top was over 0.1 eV lower (about 14% of a typical barrier) in 24, and that much higher in 11. Only 10 of the lower ones were converged saddles that lead to the products, and those were at most 0.5 eV lower.", "As a test of the program alone, VASP made r²SCAN+rVV10 single points on the same structures for 1099 steps of smaller fragments without spin. Its barriers differed from our DFT code's by a mean 0.004 eV (0.6% of their mean size), and by at most 0.03."], "outcome": "The top is a saddle that was converged on DFT's forces, with a negative curvature along its mode. DFT relaxations from its two sides gave the structures before and after it. Those could stop at 0.05 eV/Å, so either may be a shelf and no true minimum.", "top_above_the_reactants_eV": {"rev-vdW-DF2": 0.69, "r²SCAN+rVV10": 0.65, "optB88-vdW": 0.77, "RPBE": 0.71, "range": "0.12 eV, 17% of their mean size (0.12 eV without RPBE)"}, "reaction_energy_eV": {"rev-vdW-DF2": -0.04, "r²SCAN+rVV10": -0.11, "optB88-vdW": 0.04, "RPBE": -0.11, "range": "0.15 eV, of values near zero (0.15 eV without RPBE)", "signs": "differ"}, "rates": {"about": "By transition-state theory, at kT/h over the highest in free energy of the top and the two sides, with no tunnelling, diffusion or count of equivalent paths. Where two fragments meet, a constant is per site, and is to be multiplied by both coverages. The adsorbate's atoms vibrate harmonically on a rigid slab, with imaginary modes and those under 50 cm⁻¹ raised to that, which understates the entropy of what is loosely bound.", "°C": [200, 300, 400], "forward": {"rev-vdW-DF2_zero_point_change_to_the_top_eV": -0.14, "rev-vdW-DF2_prefactor_over_the_top_at_300_°C_per_s": "1.5e+13", "log10_rate_constant_per_s": {"rev-vdW-DF2": [7.2, 8.3, 9.1], "r²SCAN+rVV10": [7.6, 8.7, 9.4], "optB88-vdW": [6.3, 7.6, 8.5], "RPBE": [7.0, 8.1, 8.9], "range": [1.3, 1.1, 0.9], "range_without_RPBE": [1.3, 1.1, 0.9]}}, "backward": {"rev-vdW-DF2_zero_point_change_to_the_top_eV": -0.01, "rev-vdW-DF2_prefactor_over_the_top_at_300_°C_per_s": "3.0e+12", "log10_rate_constant_per_s": {"rev-vdW-DF2": [4.7, 6.1, 7.1], "r²SCAN+rVV10": [4.4, 5.8, 6.9], "optB88-vdW": [4.7, 6.1, 7.1], "RPBE": [3.7, 5.3, 6.3], "range": [1.0, 0.8, 0.8], "range_without_RPBE": [0.3, 0.3, 0.2]}}}, "in_rev-vdW-DF2": {"apart": {"CH3C(O)2CHC(CH)O*": "C to 2 Rh; C to 1 Rh (×2); O to 1 Rh (×2); O to 2 Rh", "CH3C(O)2CHC(C)O*": "C to 4 Rh; C to 1 Rh; O to 2 Rh (×2)", "H*": "H to 2 Rh"}, "along_the_path": {"before": {"eV_against_the_top_on_the_structures_mesh": -0.67, "parting_C1–H2_Å": 1.1, "bonded": "C to 2 Rh; C to 1 Rh (×2); O to 1 Rh (×2); O to 2 Rh"}, "top": {"eV_against_the_top_on_the_structures_mesh": 0.0, "parting_C1–H2_Å": 1.53, "bonded": "C to 3 Rh; H to 1 Rh; C to 2 Rh; O to 1 Rh (×2); C to 1 Rh; O to 2 Rh"}, "after": {"eV_against_the_top_on_the_structures_mesh": -0.63, "parting_C1–H2_Å": 2.94, "bonded": "C to 4 Rh; H to 2 Rh; C to 2 Rh; O to 1 Rh (×2); C to 1 Rh; O to 2 Rh"}}, "at_the_top": {"bonds_to_the_slab_Å": {"C1–Rh(s)": [1.94, 1.94, 2.54], "H2–Rh(s)": [1.64], "C3–Rh(s)": [2.32, 2.48], "O4–Rh(s)": [2.11], "C5–Rh(s)": [2.11], "O12–Rh(s)": [2.07, 2.08], "O13–Rh(s)": [1.98]}, "own_bonds_Å": {"C1–C3": 1.45, "C3–O4": 1.32, "C3–C5": 1.45, "C5–C7": 1.54, "C7–C8": 1.53, "C7–O12": 1.47, "C7–O13": 1.39}, "bader_charge_e": -1.42, "bader_charges_e": {"C1": -0.29, "C3": 0.65, "O4": -0.99, "C5": -0.09, "C7": 0.95, "C8": 0.03, "O12": -0.89, "O13": -0.94}, "work_function_eV": {"clean": 5.37, "with_it": 5.18}, "d_band_centre_of_the_bonded_atoms_when_clean_eV": -1.69, "largest_move_of_a_slab_atom_Å": 0.19, "wavenumbers_cm-1": "734i 120 145 162 197 222 233 270 315 334 353 400 418 463 495 534 574 613 624 677 710 830 889 897 992 1028 1079 1116 1185 1243 1322 1341 1419 1427 1834 2955 3031 3036 3039", "structure_Å": "C1 0.00 0.00 1.15; H2 0.66 -1.25 1.76; C3 -1.21 0.25 1.92; O4 -1.97 -0.79 2.18; C5 -1.63 1.63 2.12; H6 -2.58 1.73 2.65; C7 -0.72 2.85 2.38; C8 -0.33 2.97 3.86; H9 0.28 3.87 3.99; H10 -1.23 3.05 4.48; H11 0.26 2.09 4.16; O12 0.54 2.79 1.64; O13 -1.43 3.98 2.01; Rh(s) -1.91 -1.33 0.14; Rh(s) 0.93 -1.39 0.15; Rh(s) 0.93 1.38 0.17; Rh(s) -1.89 1.44 0.04; Rh(s) 0.90 4.12 0.07; Rh(s) -1.87 4.11 0.08"}}, "run_times": ["a search for a fragment's poses with the learned potential PET-MAD (93 atoms): 858 s on 16 vCPUs (AMD EPYC).", "a search for a step's saddles with the learned potential PET-MAD (93 atoms): 456 s on 16 vCPUs (Intel Xeon).", "rev-vdW-DF2 search for a saddle and its ends in our DFT code, with the learned potential PET-MAD choosing the steps, 2 runs (93 atoms): 1,127 to 1,129 s each on 16 vCPUs (AMD EPYC, Intel Xeon).", "rev-vdW-DF2 relaxation of a slab in our DFT code (80 atoms): 67 s on 16 vCPUs (Intel Xeon).", "rev-vdW-DF2 single point on a slab in our DFT code, with a search for lower electronic states, 3 runs (80 to 93 atoms): 36 to 509 s each on 16 vCPUs (AMD EPYC).", "r²SCAN+rVV10 single point on a slab in our DFT code, with a search for lower electronic states, 2 runs (80 to 93 atoms): 157 to 219 s each on 16 vCPUs (AMD EPYC).", "optB88-vdW single point on a slab in our DFT code, with a search for lower electronic states, 2 runs (80 to 93 atoms): 84 to 129 s each on 16 vCPUs (AMD EPYC, Intel Xeon).", "RPBE single point on a slab in our DFT code, with a search for lower electronic states, 2 runs (80 to 93 atoms): 59 to 153 s each on 16 vCPUs (AMD EPYC, Intel Xeon).", "searches for saddles and their ends with a learned potential, and not DFT (93 atoms): 8 s on one shared H100.", "rev-vdW-DF2 force constants of an adsorbate by finite differences in our DFT code, 3 runs (93 atoms): 600 to 1,727 s each on 16 vCPUs (AMD EPYC, Intel Xeon)."]}